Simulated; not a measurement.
{"formula": "ScAlSi", "space_group": "Pnma", "property": "electric field gradients and quadrupole couplings", "method": {"name": "r²SCAN", "program": "dft", "known_error": "In our tests on 74 crystals, 83 quadrupole couplings of various elements lay typically 10% from the measured ones, and within 25% four times in five, though small ones can be far off."}, "notes": ["The gradients are for atoms at rest. Vzz is the tensor's principal value of largest size. A coupling is the size of eQVzz/h, for the isotope's tabulated quadrupole moment Q (Stone, IAEA, INDC(NDS)-0833, 2021)."], "caution": "Some of these results are doubtful; see the notes after them.", "values": {"sites": {"Sc": {"Vzz_1e21_V_per_m2": -1.23, "asymmetry": 0.05, "isotope": "45Sc", "quadrupole_coupling_size_MHz": 6.55, "highest_NQR_line_MHz": 1.4}, "Al": {"Vzz_1e21_V_per_m2": 1.0, "asymmetry": 0.64, "Vzz_axis": "at 63° to its shortest bond (to Si)", "isotope": "27Al", "quadrupole_coupling_size_MHz": 3.54, "highest_NQR_line_MHz": 0.992}, "Si": {"Vzz_1e21_V_per_m2": 2.79, "asymmetry": 0.2}}}, "structure": {"cell": {"a": 6.529, "b": 3.902, "c": 8.014}, "sites": [["Sc", "4c", 0.0228, 0.25, 0.1728], ["Al", "4c", 0.159, 0.25, 0.571], ["Si", "4c", 0.2716, 0.25, 0.8764]], "relaxed_in": "r²SCAN", "starting_structure": "a calculated one from the Alexandria database"}, "ground_state": {"method": "r²SCAN", "program": "dft", "energy_above_hull_meV_per_atom": 32, "magnetic_order": "none"}, "notes_on_the_results": {"notes": ["By Löwdin's projections, Al's p orbital along the axis of Vzz holds 0.71 electrons, and the two across it 0.77 each on average. These counts move charge from anions to cations, so they compare only between sites with like neighbours, and to about 0.03 electron. In our tests an imbalance of under 0.2 electron followed the gradient poorly.", "At Sc and Si, a coarser mesh of k-points may change the gradient by up to a quarter, or by 0.04 × 10²¹ V/m² where it is small.", "The remaining notes are on the crystal's structure and ground state.", "Another structure of this formula, one built by analogy with a form of ScAlGe, in space group Cmcm, lies 21 meV per atom below the crystal."]}, "run_times": {"this_property": ["r²SCAN single point with electric field gradients (12 atoms, 924 k-points): 11 s on 16 vCPUs (AMD EPYC).", "r²SCAN single point with electric field gradients (12 atoms, 420 k-points): 16 s on 4 vCPUs (AMD EPYC).", "r²SCAN single point (12 atoms, 420 k-points): 22 s on 4 vCPUs (AMD EPYC).", "Together these used 5.5 vCPU-minutes."]}}